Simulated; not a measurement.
{"formula": "Ni2Ru2Rh7", "space_group": "P-1", "property": "electric field gradients and quadrupole couplings", "method": {"name": "r²SCAN", "program": "our DFT code", "known_error": "In our tests on 74 crystals, none a known magnet or with a U, 83 quadrupole couplings lay typically 10% from the measured ones, but small ones can be far off, and in four salts with nearly degenerate d orbitals Fe's Mössbauer splittings were mostly 1.6 to 3 times too large."}, "notes": ["The gradients are for atoms at rest. Vzz is the tensor's principal value of largest size. A coupling is the size of eQVzz/h, for the isotope's tabulated quadrupole moment Q (Stone, IAEA, INDC(NDS)-0833, 2021). A site's number counts its element's sites in the structure's order.", "The gradient at Ni is less sure than the known error says. In our repeats of gradients over 0.3 × 10²¹ V/m² that passed our other checks, our DFT code's and VASP's sizes differed by over a quarter at 17 of 48 sites of Ni and 12 of 44 of Ir, against 4% of all others.", "The gradients are those of the magnetic state, whose order, uneven filling of the orbitals or slight distortion can give a site a gradient or an asymmetry that the structure's symmetry forbids. Where it makes a site's atoms differ, the largest is given. An NQR line leaves out the hyperfine field of that order, which would split it.", "The remaining notes are on the crystal's structure and ground state.", "r²SCAN can give a metal moments that are too large, or that the real one lacks, and can choose the wrong order."], "caution": "Some of these results are doubtful; see the notes after them.", "structure": {"cell": {"a": 4.587, "b": 5.919, "c": 5.945, "alpha": 107.24, "beta": 97.43, "gamma": 105.07}, "sites": [["Ni", "2i", 0.088, 0.3658, 0.8229], ["Ru", "2i", 0.3705, 0.4597, 0.2784], ["Rh", "1a", 0, 0, 0], ["Rh", "2i", 0.1798, 0.7212, 0.6405], ["Rh", "2i", 0.2707, 0.0946, 0.4594], ["Rh", "2i", 0.453, 0.8082, 0.09]], "relaxed_in": "r²SCAN", "starting_structure": "a calculated one from the Alexandria database"}, "values": {"sites": {"Ni": {"Vzz_1e21_V_per_m2": -1.26, "asymmetry": 0.47, "Vzz_axis": "at 37° to its shortest bond (to Rh)", "isotope": "61Ni", "quadrupole_coupling_size_MHz": 4.95, "highest_NQR_line_MHz": 2.56}, "Ru": {"Vzz_1e21_V_per_m2": 1.3, "asymmetry": 0.65, "isotope": "101Ru", "quadrupole_coupling_size_MHz": 14.4, "highest_NQR_line_MHz": 4.04}, "Rh1": {"Vzz_1e21_V_per_m2": 1.41, "asymmetry": 0.61}, "Rh2": {"Vzz_1e21_V_per_m2": 1.89, "asymmetry": 0.64}, "Rh3": {"Vzz_1e21_V_per_m2": 2.05, "asymmetry": 0.32}, "Rh4": {"Vzz_1e21_V_per_m2": -1.05, "asymmetry": 0.99}}}, "ground_state": {"method": "r²SCAN", "program": "our DFT code", "energy_above_hull_meV_per_atom": 49, "magnetic_order": "ferromagnetic", "kind_of_order_is_decided_in_this_method": false}, "notes_on_the_results": {"notes": ["By Löwdin's projections, Ni's d orbitals hold 8.73 electrons, and dxy + dx²−y² − (dxz + dyz)/2 − dz² is −0.04, with z along the axis of Vzz. These counts move charge from anions to cations, so they compare only between sites with like neighbours, and to about 0.03 electron. A positive imbalance makes Vzz more positive, but uneven p orbitals, which aren't counted, often outweigh it.", "At Ru, Rh1, Rh2, Rh3 and Rh4, a coarser mesh of k-points may change the gradient by up to a quarter, or by 0.04 × 10²¹ V/m² where it is small.", "Where the asymmetry is near 1, Vzz's sign and axis say little.", "The remaining notes are on the crystal's structure and ground state.", "The magnetic order is undecided, since the lowest states are too close to rank with confidence."]}, "run_times": {"this_property": ["Our DFT code, r²SCAN single point with electric field gradients, 2 runs (11 atoms, spin-polarised): 3.4 min (672 k-points) and 5.8 min (1,350 k-points) on 16 vCPUs (Intel Xeon).", "Our DFT code, r²SCAN single point (11 atoms, 672 k-points, spin-polarised): 3.5 min on 16 vCPUs (Intel Xeon).", "Together these used 3.4 vCPU-hours."]}}